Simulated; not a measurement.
{"formula": "BaSrMgAg", "space_group": "Amm2", "property": "relaxed structure and formation energy", "method": {"name": "r²SCAN", "program": "dft", "known_error": "On alloys and other crystals with few anions or none in our tests, it missed measured formation enthalpies by 0.05 eV per atom and volumes by 1.5% on average. Its competing phases and elements may have used any of our builds. Put on one zero, their energies agreed within 0.13 meV per atom in nine of ten, but about one magnetic run in fifty ended in another state."}, "notes": ["A learned potential took the relaxation's first steps, and DFT finished it. No distortion of lower symmetry was looked for, except any that an order of spins or orbitals brings, so the crystal may be unstable against one.", "The hull is built from a list of measured and predicted phases of these elements, in the same method. Most of those were relaxed by a learned potential and then loosely by DFT, which in a few left the potential's cell as it was.", "In our tests the cohesive energies of 22 transition metals missed by 0.4 eV per atom on average, and a compound carries its elements' errors in proportion.", "The states at the Fermi level are averaged over about 0.1 eV.", "Our list of phases has no other structure of this formula, so none was compared."], "caution": "Some of these results are doubtful; see the notes after them.", "values": {"formation_energy_eV_per_atom": -0.131, "energy_above_hull_meV_per_atom": 51, "cohesive_energy_eV_per_atom": 2.23, "band_gap_eV": 0.0, "states_at_fermi_level_per_eV_per_atom": 0.7, "unenhanced_sommerfeld_coefficient_mJ_per_K2_per_mol_of_atoms": 1.64, "density_g_per_cm3": 3.86, "volume_Å3_per_atom": 38.42, "magnetic_order": "ferromagnetic", "kind_of_order_is_decided_in_this_method": false, "net_moment_μB_per_formula_unit": 0.15, "dimensions_of_bonding": 3, "is_polar": true, "nearest_neighbours_Å": {"Mg–Ag": 2.85, "Sr–Ag": 3.47, "Ba–Mg": 3.63}, "neighbours": {"Ba": "3 Mg (2 at 3.63 and 1 at 3.83 Å), 4 Ag at 3.64 Å and 6 Sr (4 at 4.44 and 2 at 4.45 Å)", "Sr": "3 Ag (2 at 3.47 and 1 at 4.05 Å), 4 Mg at 3.57 Å and 6 Ba (4 at 4.44 and 2 at 4.45 Å)", "Mg": "2 Ag at 2.85 Å (117° apart), 4 Sr at 3.57 Å and 3 Ba (2 at 3.63 and 1 at 3.83 Å)", "Ag": "2 Mg at 2.85 Å (117° apart), 3 Sr (2 at 3.47 and 1 at 4.05 Å) and 4 Ba at 3.64 Å"}, "lowest_mixture_of_other_formulas": [{"formula": "BaMg2", "space_group": "P6_3/mmc", "share_of_atoms": 0.375, "formation_energy_eV_per_atom": -0.097, "structure_is_from": "the Materials Project"}, {"formula": "SrAg", "space_group": "Pnma", "share_of_atoms": 0.367, "formation_energy_eV_per_atom": -0.289, "structure_is_from": "the Materials Project"}, {"formula": "BaSr3Ag4", "space_group": "Pm", "share_of_atoms": 0.133, "formation_energy_eV_per_atom": -0.28, "structure_is_by_analogy": true}, {"formula": "Ba13Sr2", "space_group": "P-1", "share_of_atoms": 0.125, "formation_energy_eV_per_atom": -0.022, "structure_is_from": "Alexandria"}], "energy_above_that_mixture_meV_per_atom": 51}, "structure": {"cell": {"a": 4.868, "b": 4.825, "c": 13.087}, "sites": [["Ba", "2a", 0, 0, 0], ["Sr", "2b", 0.5, 0, 0.2844], ["Mg", "2a", 0, 0, 0.7077], ["Ag", "2b", 0.5, 0, 0.5938]], "relaxed_in": "r²SCAN", "before_relaxation": {"source": "a calculated one from the Alexandria database", "space_group": "Amm2", "cell": {"a": 4.988, "b": 4.726, "c": 12.963}, "sites": [["Ba", "2a", 0, 0, 0], ["Sr", "2b", 0.5, 0, 0.2854], ["Mg", "2a", 0, 0, 0.7089], ["Ag", "2b", 0.5, 0, 0.5928]]}}, "notes_on_the_results": {"notes": ["The formation energy is relative to bcc Ba, fcc Sr (ferromagnetic in r²SCAN, unlike the real metal; the moments lower that metal by about 8 meV per Sr atom), hcp Mg and fcc Ag.", "The magnetic order is undecided, since no order with opposed spins was tried. DFT often gives a metal weak moments that the real one lacks, so this one's may not be real."]}, "run_times": {"relaxation_and_ground_state": ["The learned potential PET-MAD, first guess at the structure, which DFT may not use (4 atoms): 15 s on 4 vCPUs (AMD EPYC).", "r²SCAN single point, 4 runs (4 atoms): from 8 s (200 k-points, light settings) to 17 s (75 k-points, spin-polarised) on 4 vCPUs (AMD EPYC), summing to 53 s.", "r²SCAN relaxation, 3 runs (4 atoms, 6 steps): from 25 s (1,408 k-points) to 2.0 min (1,408 k-points, spin-polarised) on 16 vCPUs (AMD EPYC), summing to 2.9 min.", "r²SCAN single point with band energies (4 atoms, 1,408 k-points, bands at 262 k-points, spin-polarised): 94 s on 16 vCPUs (AMD EPYC).", "Together these used 76 vCPU-minutes."]}}